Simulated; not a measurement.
{"formula": "HfPt6Sn", "space_group": "P4/mmm", "property": "Bader charges", "method": {"name": "r²SCAN, with Bader's analysis of the density", "program": "our DFT code", "known_error": "In our tests on over 100 crystals, our DFT code's and VASP's mean charges of an element differed by 0.01 e in the median, and by about 0.3 e at most, in perchlorates, where our DFT code's match a calculation with all the electrons."}, "notes": ["Sites are numbered by element in the order of the structure's list, and are given only where an element's atoms differ by 0.05 e or more.", "A Bader charge is not an oxidation state: in a salt it's usually smaller, and in an alloy it also counts how the atoms share the space.", "Our own script averages the atoms' charges, and gives any maximum of the density on a bond between two like atoms of a non-metal or metalloid to those atoms.", "Electrons between the atoms, as in an electride, count as an atom's unless the density has a maximum there.", "The values leave out spin–orbit coupling."], "structure": {"cell": {"a": 4.011, "c": 8.061}, "sites": [["Hf", "1a", 0, 0, 0], ["Pt", "1c", 0.5, 0.5, 0], ["Pt", "1d", 0.5, 0.5, 0.5], ["Pt", "4i", 0, 0.5, 0.2445], ["Sn", "1b", 0, 0, 0.5]], "relaxed_in": "r²SCAN", "starting_structure": "a calculated one from the Alexandria database"}, "values": {"mean_charges_e": {"Hf": 2.02, "Pt": -0.53, "Sn": 1.19}, "charges_of_unlike_sites_e": {"Pt1": -0.58, "Pt2": -0.48, "Pt3": -0.53}, "mean_basin_volumes_Å3": {"Hf": 11.2, "Pt": 17.4, "Sn": 13.9}}, "ground_state": {"method": "r²SCAN", "program": "our DFT code", "energy_above_hull_meV_per_atom": 0, "magnetic_order": "none"}, "run_times": {"this_property": ["Our DFT code, r²SCAN single point with Bader charges (8 atoms, 648 k-points): 24 s on 4 vCPUs (AMD EPYC)."]}}